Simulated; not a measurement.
{"formula": "Sr2Ca3Mg4", "space_group": "P-3m1", "property": "Bader charges", "method": {"name": "r²SCAN, with Bader's analysis of the density", "program": "our DFT code", "known_error": "In our tests on over 100 crystals, our DFT code's and VASP's mean charges of an element differed by 0.01 e in the median, and by about 0.3 e at most, in perchlorates, where our DFT code's match a calculation with all the electrons."}, "notes": ["Sites are numbered by element in the order of the structure's list, and are given only where an element's atoms differ by 0.05 e or more.", "A Bader charge is not an oxidation state: in a salt it's usually smaller, and in an alloy it also counts how the atoms share the space.", "Our own script averages the atoms' charges, and gives any maximum of the density on a bond between two like atoms of a non-metal or metalloid to those atoms.", "Electrons between the atoms, as in an electride, count as an atom's unless the density has a maximum there."], "values": {"mean_charges_e": {"Sr": 1.12, "Ca": 1.13, "Mg": -1.41}, "charges_of_unlike_sites_e": {"Ca1": 1.21, "Ca2": 1.1, "Mg1": -1.56, "Mg2": -1.25}, "mean_basin_volumes_Å3": {"Sr": 25.6, "Ca": 20.8, "Mg": 51.2}}, "structure": {"cell": {"a": 5.837, "c": 10.79}, "sites": [["Sr", "2d", "1/3", "2/3", 0.214], ["Ca", "1a", 0, 0, 0], ["Ca", "2d", "1/3", "2/3", 0.5779], ["Mg", "2c", 0, 0, 0.3542], ["Mg", "2d", "1/3", "2/3", 0.8976]], "relaxed_in": "r²SCAN", "starting_structure": "a calculated one from the Alexandria database"}, "ground_state": {"method": "r²SCAN", "program": "our DFT code", "energy_above_hull_meV_per_atom": 63, "magnetic_order": "none"}, "run_times": {"this_property": ["Our DFT code, r²SCAN single point with Bader charges (9 atoms, 375 k-points): 22 s on 4 vCPUs (AMD EPYC)."]}}